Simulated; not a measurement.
{"formula": "AgZnF3", "space_group": "P4/mbm", "property": "relaxed structure and formation energy", "method": {"name": "r²SCAN", "program": "dft", "known_error": "On oxides and halides in our tests, it missed measured formation enthalpies by 0.07 eV per atom and volumes by 1% on average. Its competing phases and elements may have used any of our builds. Put on one zero, their energies agreed within 0.13 meV per atom in nine of ten, but about one magnetic run in fifty ended in another state."}, "notes": ["A learned potential took the relaxation's first steps, and DFT finished it. No distortion of lower symmetry was looked for, except any that an order of spins or orbitals brings, so the crystal may be unstable against one.", "The hull is built from a list of measured and predicted phases of these elements, in the same method. Most of those were relaxed by a learned potential and then loosely by DFT, which in a few left the potential's cell as it was.", "In our tests the cohesive energies of 22 transition metals missed by 0.4 eV per atom on average, and a compound carries its elements' errors in proportion.", "A label such as F1 counts that element's sites, in the structure's order.", "The formation energy is relative to fcc Ag, hcp Zn and F₂ molecules.", "r²SCAN puts Cu's and Ag's filled d levels too high, so such a compound's gap is typically 1 to 2 eV too narrow, and can close."], "structure": {"cell": {"a": 5.537, "c": 4.037}, "sites": [["Ag", "2c", 0, 0.5, 0.5], ["Zn", "2a", 0, 0, 0], ["F", "2b", 0, 0, 0.5], ["F", "4g", 0.1852, 0.6852, 0]], "relaxed_in": "r²SCAN", "before_relaxation": {"source": "a calculated one from the Alexandria database", "space_group": "P4/mbm", "cell": {"a": 5.668, "c": 4.102}, "sites": [["Ag", "2c", 0, 0.5, 0.5], ["Zn", "2a", 0, 0, 0], ["F", "2b", 0, 0, 0.5], ["F", "4g", 0.1847, 0.6847, 0]]}}, "values": {"formation_energy_eV_per_atom": -2.026, "energy_above_hull_meV_per_atom": 0, "cohesive_energy_eV_per_atom": 3.42, "band_gap_eV": 1.84, "gap_is_direct": true, "least_direct_gap_eV": 1.84, "density_g_per_cm3": 6.18, "volume_Å3_per_atom": 12.38, "magnetic_order": "none", "dimensions_of_bonding": 3, "is_polar": false, "nearest_neighbours_Å": {"Zn–F": 2.02, "Ag–F": 2.49}, "neighbours": {"Ag": "8 F (4 at 2.49 and 4 at 2.77 Å) [distorted AgF₈ cube; 4 more F at 3.19 Å]", "Zn": "6 F at 2.02 Å [ZnF₆ octahedron]", "F1": "2 Zn at 2.02 Å (180° apart) and 4 Ag at 2.77 Å", "F2": "2 Zn at 2.02 Å (151° apart) and 2 Ag at 2.49 Å"}, "shortest_distances_of_other_pairs_Å": {"Ag–Zn": 3.43, "Ag–Ag": 3.92, "Zn–Zn": 3.92}, "lowest_mixture_of_other_formulas": [{"formula": "Ag2ZnF4", "space_group": "Pbam", "share_of_atoms": 0.7, "formation_energy_eV_per_atom": -1.78, "structure_is_from": "OQMD"}, {"formula": "ZnF2", "space_group": "P4_2/mnm", "share_of_atoms": 0.3, "formation_energy_eV_per_atom": -2.591, "structure_is_from": "the Materials Project"}], "energy_above_that_mixture_meV_per_atom": -3}, "measured": ["Measured on ZnAgF3 (Pm-3m): volume 11.77 Å³/atom (diffraction)."], "notes_on_the_results": {"notes": ["Through its 8 F, Ag shares edges with 6 Ag and 8 Zn, and corners with 4 Ag. Through its 6 F, Zn shares edges with 8 Ag, and corners with 6 Zn (Zn–F–Zn 151 to 180°).", "Another structure of this formula, one built by analogy in space group R-3c, lies 2 meV per atom below the crystal, which counts as a tie, and has nearly the same volume.", "No moments survive from a start with parallel spins.", "The band gap is direct, at Γ."]}, "run_times": {"relaxation_and_ground_state": ["The learned potential PET-MAD, first guess at the structure, which DFT may not use (10 atoms): 14 s on 4 vCPUs (AMD EPYC).", "r²SCAN single point (10 atoms, 72 k-points, spin-polarised): 10 s on 4 vCPUs (AMD EPYC).", "r²SCAN relaxation, 2 runs (10 atoms): 10 s (300 k-points, 2 steps) and 11 s (72 k-points, 5 steps) on 4 vCPUs (AMD EPYC).", "r²SCAN single point with band energies, 2 runs (10 atoms, 72 k-points): 6 s (bands at 10 k-points) and 9 s (bands at 58 k-points) on 4 vCPUs (AMD EPYC).", "Together these used 4.0 vCPU-minutes."]}}